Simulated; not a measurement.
{"formula": "SrPdPtAl5", "space_group": "Imm2", "property": "Bader charges", "method": {"name": "r²SCAN, with Bader's analysis of the density", "program": "our DFT code", "known_error": "In our tests on over 100 crystals, our DFT code's and VASP's mean charges of an element differed by 0.01 e in the median, and by about 0.3 e at most, in perchlorates, where our DFT code's match a calculation with all the electrons."}, "notes": ["Sites are numbered by element in the order of the structure's list, and are given only where an element's atoms differ by 0.05 e or more.", "A Bader charge is not an oxidation state: in a salt it's usually smaller, and in an alloy it also counts how the atoms share the space.", "Our own script averages the atoms' charges, and gives any maximum of the density on a bond between two like atoms of a non-metal or metalloid to those atoms.", "Electrons between the atoms, as in an electride, count as an atom's unless the density has a maximum there.", "The values leave out spin–orbit coupling."], "values": {"mean_charges_e": {"Sr": 1.37, "Pd": -3.54, "Pt": -4.21, "Al": 1.28}, "charges_of_unlike_sites_e": {"Al1": 1.4, "Al2": 1.29, "Al3": 1.2}, "mean_basin_volumes_Å3": {"Sr": 18.9, "Pd": 34.7, "Pt": 38.9, "Al": 11.8}}, "structure": {"cell": {"a": 4.114, "b": 7.338, "c": 10.038}, "sites": [["Sr", "2a", 0, 0, 0], ["Pd", "2b", 0, 0.5, 0.2378], ["Pt", "2b", 0, 0.5, 0.7621], ["Al", "2b", 0, 0.5, 0.001], ["Al", "4d", 0, 0.1878, 0.3422], ["Al", "4d", 0, 0.1891, 0.6543]], "relaxed_in": "r²SCAN", "starting_structure": "a calculated one from the Open Quantum Materials Database"}, "ground_state": {"method": "r²SCAN", "program": "our DFT code", "energy_above_hull_meV_per_atom": 12, "magnetic_order": "none"}, "run_times": {"this_property": ["Our DFT code, r²SCAN single point with Bader charges (8 atoms, 576 k-points): 34 s on 4 vCPUs (AMD EPYC)."]}}